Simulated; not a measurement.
{"what": "Modifying a surface, as before an etch: O replaced by 2 Cl, on a rearranged form of bare β-Ga₂O₃(010)", "coverage": "10 exchanges in the cell, which is 7.3 per nm², or 5 for each (1×1) cell of the unreconstructed face", "series": "The coverage changes, through 1, 4, 7 and 10 in the cell.", "method": "Plane-wave PAW DFT in our DFT code, with a smooth cutoff centred on 570 eV, a Γ-centred 2×2 mesh, a dipole correction, and Gaussian smearing of 0.02 eV, extrapolated to zero. Slabs and gases were relaxed in r²SCAN+rVV10. RPBE, rev-vdW-DF2 and HSE06 are single points on the r²SCAN+rVV10 structures and lattice, and of those only rev-vdW-DF2 has dispersion. The cell keeps the untreated lattice, so a modified layer can be strained. Energies have no zero-point, thermal or spin–orbit terms, and none is a barrier. Each slab's energy had a search for lower electronic states, spin-polarised ones included (a lighter one in HSE06). Each gas is the lowest of a few shapes, in each functional's own lowest spin, which needn't be the measured ground state.", "starting_surface": "Ga₄₈O₇₂, over 137.4 Å². The slab was cut from the bulk crystal, with 6 planes, of which the lowest 2 are held. Its back is bare and relaxed. All that, and any count in its name, describes the surface as it was first made. A further search with nothing added, on learned potentials and then in DFT, found a rearranged form, which is the start here. Its energy against the first, in eV a cell, is -1.19 in r²SCAN+rVV10, -2.11 in RPBE and -1.30 in rev-vdW-DF2. Back bonds broken: 10 Ga–O. New ones: 14 Ga–O. Atoms other than H, N, O, S and halogens that lie over 1.2 Å from the first places that they best match: 4 Ga (up to 4.7 Å). Its top, from which heights count, lies 1.4 Å above the first form's. A real surface needn't have this form.", "search": "Basin hopping with short anneals, on the learned potentials PET-MAD-XS and PET-MAD-S (1.6), which have no spin, tried 18,616 structures, with the added atoms on the surface, in its bonds and beneath it. From the lowest, 400 more were tried on another learned potential. In at least one round the lowest there didn't count, as part of its layer had come off or stood too high. The lowest from a search that began on the surface as it was first made was a start and a candidate too. The lowest structures with other added elements were also tried here, first on a learned potential. The surface's own atoms could move, but none was added or lost beyond the exchange, which fixes only the net composition. A structure didn't count if a molecule had come off, if two like added atoms had bonded, if one lay among the held atoms, or if it stood over 6 Å above the starting top. DFT calculated 21 of them and relaxed 20, with PET-MAD-S choosing the optimiser's steps. The lowest in this cell needn't be the real surface's form, nor one that it can reach.", "known_errors": "This surface's values haven't been checked against measurements. On elemental metals, r²SCAN+rVV10 overbound 14 measured adatoms by a mean 12% of their bonds (0.41 eV), and RPBE erred by 5%. Against nine measured enthalpies of reactions among main-group gases, the bare electronic energies were off by a mean 2% (0.16 eV) in r²SCAN+rVV10, 8% in RPBE, 5% in rev-vdW-DF2 and 2% in HSE06. Against four of tungsten's fluorides, which also lack spin–orbit coupling, r²SCAN+rVV10 overbound by a mean 7% (0.9 eV). Removal energies haven't been checked against measurements, and aren't etch rates. They can jump by several eV between coverages, with how well the hole heals. Of about 1,600 whose remaining atoms another calculation also reached, a fifth were over 10% lower with the rest in its lowest known form. RPBE's removal energies can be far below the others'. In one test each on Si, TiN and HfO₂, relaxing the slabs in RPBE at its own volume raised them by 1, 5 and 19% (up to 0.65 eV), which closed under a fifth of that difference. A second search, twice as hard and from another seed, ended over 0.05 eV a cell above or below the first in 3 of 78 plain overlayers, and in 33 of 76 rebuilt layers. Those 33 differed by a median 3% of the mean reaction energy (0.04 eV), and four by over 10%. On the same structures and one k-point, VASP differed from our DFT code by a mean 0.7% in both 173 reaction energies (0.01 eV) and 100 removal energies (0.03 eV). Lower structures can still have been missed. A rebuilt layer's shift of levels depends on the structure that its search ended in, which all the methods share. In 76 such layers a second search moved it by a mean 22% (0.24 eV) in r²SCAN+rVV10, and by up to 2 eV, with a change of sign. It moved 78 plain overlayers' shifts by a mean 4%, and seven of those by 0.05 to 0.5 eV.", "lowest_structure_in_r²SCAN+rVV10": "Back bonds broken in the cell, besides those of the atoms that were exchanged: 4. Added atoms that lie beneath a neighbour: 2. Atoms other than H, N, O, S and halogens that lie over 1.2 Å from the starting places that they best match: 3 Ga (up to 6.0 Å; 3 lifted by over 1.5 Å, and at most 4.0). New bonds among the surface's own atoms: 1 Ga–O. These changes count from the rearranged start. Of the back bonds of the surface as it was first made it breaks fewer (3), so some may only undo that rearrangement.", "reaction_energies_eV (negative is downhill)": [{"reaction": "O(surface) + 2 HCl(g) → 2 Cl(surface) + H₂O(g)", "mean_from_the_starting_surface": {"r²SCAN+rVV10": -1.54, "RPBE": -0.92, "rev-vdW-DF2": -1.38, "HSE06": -1.32}, "methods_on_its_sign": "they agree", "mean_from_7_to_10_in_the_cell": {"r²SCAN+rVV10": -0.57, "RPBE": -0.45, "rev-vdW-DF2": -0.57, "HSE06": -0.54}}, {"reaction": "O(surface) + Cl₂(g) → 2 Cl(surface) + 1/2 O₂(g)", "mean_from_the_starting_surface": {"r²SCAN+rVV10": -0.98, "RPBE": -0.38, "rev-vdW-DF2": -0.68, "HSE06": -0.66}, "methods_on_its_sign": "they agree"}], "taking_off_an_atom": {"about": "The energy to take one atom of the surface into the gas, alone or with ligands from within 5 Å. PET-MAD-S ranked up to 12 unlike atoms that have enough within that reach, mostly with only their own and the nearest others, and DFT relaxed what the easiest of those left behind. That had no further search, so each value is an upper bound on its reaction's energy in this cell. A lone atom was taken from a modified site. Bonds and moves are net changes, since a like atom can drop into the hole. Only these products were tried.", "from_this_surface": [{"leaves_as": "GaCl₃(g)", "its_unpaired_electrons_in_r²SCAN+rVV10": 0, "energy_eV": {"r²SCAN+rVV10": 1.12, "RPBE": 0.23, "rev-vdW-DF2": 0.93, "HSE06": 0.61}, "methods_on_the_sign": "they agree", "bonds_cut": {"Ga–Cl": 3}, "net_bonds_gained_by_the_rest": {"Ga–Cl": 1}, "its_ligands": "It had 3 of its 3 ligands, but by the net change it left 1 of those behind, and took 1 from other atoms.", "atoms_tried": 4, "largest_move_of_the_rest_Å": 1.76}]}, "the_modified_layer": {"about": "All in r²SCAN+rVV10, as means over each group. For the surface's own atoms, two numbers are the values before and after the modification. Bonds are judged by distance. A back bond joins two of the starting surface's atoms, other than H and terminal groups, and counts as broken once it's 25% longer or another atom has gone into it. ICOHP (more negative for a stronger covalent bond, and not a bond energy) and the bond order ICOBI come from our DFT code's own, still provisional projection, and compare only between bonds of the same elements. Bader's charges are left out where their basins are in doubt. Löwdin's depend on the projection, and show only trends.", "added_atoms": [{"atoms": "10 Cl, bonded to 2 Ga", "height_over_those_Å": 1.21, "Bader_charge_e": -0.58, "Löwdin_charge_e": -0.1, "Cl–Ga": {"length_Å": 2.347, "range_Å": [2.19, 2.57], "ICOHP_eV": -4.41, "ICOBI": 0.54}}, {"atoms": "8 Cl, bonded to 1 Ga", "height_over_those_Å": 0.99, "Bader_charge_e": -0.57, "Löwdin_charge_e": -0.23, "Cl–Ga": {"length_Å": 2.136, "range_Å": [2.11, 2.22], "ICOHP_eV": -7.06, "ICOBI": 0.92}}, {"atoms": "2 Cl, bonded to 2 Ga, with at least one of those over 0.6 Å above it", "height_over_those_Å": 0.19, "Bader_charge_e": -0.58, "Löwdin_charge_e": -0.14, "Cl–Ga": {"length_Å": 2.352, "range_Å": [2.27, 2.44], "ICOHP_eV": -4.47, "ICOBI": 0.56}}], "lowest_and_highest_added_atom_over_the_starting_top_Å": [-2.55, 4.28], "mean_distance_to_the_nearest_like_added_atom_Å": {"Cl": 3.33}, "the_surface's_atoms": [{"atoms": "11 Ga, bonded to 1 Cl of the added atoms", "rise_Å": -0.02, "Bader_charge_e": [1.97, 1.94], "change_of_Löwdin_charge_e": -0.11, "back_bonds_an_atom": {"before": 4.8, "kept": 3.9, "lost_in_the_exchange": 0.9}, "kept_back_bonds": {"to": "O", "length_Å": [1.951, 1.91], "ICOHP_eV": [-4.85, -5.18], "ICOBI": [0.494, 0.519]}}, {"atoms": "2 Ga, bonded to 2 Cl of the added atoms", "rise_Å": 0.27, "Bader_charge_e": [1.95, 1.9], "change_of_Löwdin_charge_e": -0.23, "back_bonds_an_atom": {"before": 4.5, "kept": 3.0, "broken": 0.5, "lost_in_the_exchange": 1.0}, "kept_back_bonds": {"to": "O", "length_Å": [1.894, 1.895], "ICOHP_eV": [-5.29, -5.19], "ICOBI": [0.56, 0.527]}}, {"atoms": "2 Ga, bonded to 3 Cl of the added atoms", "rise_Å": 0.41, "Bader_charge_e": [1.9, 1.83], "change_of_Löwdin_charge_e": -0.35, "back_bonds_an_atom": {"before": 4.0, "kept": 2.0, "lost_in_the_exchange": 2.0}, "kept_back_bonds": {"to": "O", "length_Å": [1.896, 1.903], "ICOHP_eV": [-5.02, -5.03], "ICOBI": [0.545, 0.518]}}, {"atoms": "1 lifted Ga, bonded to 3 Cl of the added atoms", "rise_Å": 1.62, "Bader_charge_e": [1.95, 1.81], "change_of_Löwdin_charge_e": -0.3, "back_bonds_an_atom": {"before": 5.0, "kept": 1.0, "broken": 1.0, "lost_in_the_exchange": 3.0, "new": {"O": 1.0}}, "kept_back_bonds": {"to": "O", "length_Å": [2.013, 1.933], "ICOHP_eV": [-3.94, -4.66], "ICOBI": [0.409, 0.507]}}, {"atoms": "2 lifted Ga, bonded to 4 Cl of the added atoms", "rise_Å": 3.48, "Bader_charge_e": [1.92, 1.65], "change_of_Löwdin_charge_e": -0.46, "back_bonds_an_atom": {"before": 4.5, "kept": 0.0, "broken": 1.0, "lost_in_the_exchange": 3.5}}], "broken_back_bonds_in_the_cell": 4}, "levels_eV": {"about": "The edges are the highest filled and lowest empty levels on the mesh, from the vacuum over the top face. The whole slab's are often states of its untreated back, so the upper half's take only levels with a third or more of their weight above about the starting slab's middle, and can jump by 1 eV or more as a level crosses that share. They are a thin slab's, which may be surface states, and aren't the bulk's ionisation energy or electron affinity.", "edges": {"r²SCAN+rVV10": {"before": {"whole_slab": [-7.34, -5.38], "upper_half": [-7.34, -4.66]}, "after": {"whole_slab": [-8.06, -5.83], "upper_half": [-8.29, -4.54]}}, "HSE06": {"before": {"whole_slab": [-8.12, -5.04], "upper_half": [-8.12, -4.31]}, "after": {"whole_slab": [-8.94, -5.53], "upper_half": [-8.94, -4.24]}}}, "rise_of_the_vacuum_level_over_the_held_atoms'_potential": {"r²SCAN+rVV10": 0.56, "RPBE": 0.61, "rev-vdW-DF2": 0.48, "HSE06": 0.61}}, "other_structures": {"others_that_r²SCAN+rVV10_relaxed_to_within_0.01_to_0.2_eV_a_cell": 5, "some_with_other_sites_or_bonds (which needn't be the next lowest)": [{"r²SCAN+rVV10_energy_above_this_one_eV_a_cell": 0.19, "added_atoms": "8 Cl bonded to 1 Ga; 8 Cl bonded to 2 Ga; 3 Cl bonded to 1 Ga, with at least one of those over 0.6 Å above it; 1 Cl bonded to 2 Ga, with at least one of those over 0.6 Å above it. Broken bonds of the surface's own: 4. New ones: 1."}, {"r²SCAN+rVV10_energy_above_this_one_eV_a_cell": 4.04, "added_atoms": "12 Cl bonded to 2 Ga; 8 Cl bonded to 1 Ga. Broken bonds of the surface's own: 0."}]}, "structure": {"about": "Relaxed in r²SCAN+rVV10, in Cartesian Å, and without its 60 deepest atoms.", "cell": [[11.595, 0.0, 0.0], [-2.913, 11.854, 0.0], [0.0, 0.0, 27.0]], "added": ["Cl 5.84 11.38 15.44", "Cl 0.41 11.65 15.30", "Cl 6.18 1.26 13.70", "Cl 3.22 9.49 13.62", "Cl 3.13 2.92 13.30", "Cl 8.85 6.27 13.00", "Cl 6.33 4.25 12.02", "Cl 5.85 11.42 11.98", "Cl -0.41 4.05 11.88", "Cl 0.74 11.47 11.82", "Cl -0.22 8.01 11.80", "Cl 6.15 7.97 11.78", "Cl 3.00 6.23 10.33", "Cl 6.95 1.60 10.28", "Cl 1.89 1.86 10.26", "Cl 8.99 9.87 10.21", "Cl 3.13 9.87 10.15", "Cl 10.30 0.53 8.76", "Cl 4.34 3.67 8.65", "Cl 10.12 3.70 8.60"], "others": ["Ga 4.48 11.17 13.83", "Ga 3.87 0.97 13.64", "Ga 7.30 6.00 11.26", "Ga -1.19 5.95 11.24", "O 8.85 6.23 10.14", "Ga 4.87 11.24 9.81", "O -0.03 6.22 9.69", "O 6.23 6.17 9.65", "Ga -0.07 11.73 9.54", "Ga -0.04 8.11 9.51", "Ga 5.80 8.01 9.50", "O 0.29 9.93 9.42", "O 6.04 9.88 9.36", "Ga 7.67 9.90 8.43", "Ga 8.81 6.95 8.43", "Ga 0.26 5.06 8.35", "Ga 2.98 7.02 8.34", "Ga 6.07 4.98 8.32", "O 4.33 0.10 8.31", "O 7.31 8.03 8.16", "Ga 1.66 10.02 8.14", "O 1.42 8.04 8.14", "O 1.63 0.13 8.10", "O 4.57 7.89 8.10", "O -1.30 7.98 8.08", "O 7.46 0.03 8.07", "Ga 7.13 1.91 8.05", "O 7.40 3.78 8.03", "Ga 1.37 2.00 8.02", "O 1.58 3.88 7.99", "O 8.71 5.95 6.83", "O 2.90 5.98 6.78", "O 8.55 10.11 6.78", "O 5.90 5.90 6.72", "O 0.09 5.93 6.72", "Ga 4.32 1.02 6.71", "O 2.81 9.95 6.67", "Ga -1.37 10.85 6.66", "O 5.90 1.92 6.64", "O 2.79 2.10 6.60", "Ga 4.44 10.79 6.60", "Ga 10.14 1.12 6.60", "O 0.16 9.81 6.59", "O 0.14 2.00 6.59", "Ga 8.66 4.06 6.58", "O 8.56 2.07 6.58", "Ga -0.08 7.84 6.58", "Ga 5.76 7.83 6.57", "Ga 2.88 4.10 6.57", "O 5.95 9.76 6.54"]}, "run_times": ["r²SCAN+rVV10 relaxation of the starting surface in our DFT code, with other functionals' single points, 2 runs (120 atoms): 892 to 924 s each on 16 vCPUs (AMD EPYC, Intel Xeon 6975P-C).", "r²SCAN+rVV10 relaxations of a gas in our DFT code, with other functionals' single points, 5 runs (2 to 4 atoms): 89 to 800 s each on 8 vCPUs (AMD EPYC).", "relaxations with the treatment undone, on the learned potential PET-MAD-S (1.6): 109 s on 16 vCPUs (AMD EPYC).", "HSE06 single points in our DFT code, from r²SCAN+rVV10's states, 2 runs (120 to 130 atoms): 2,570 to 4,507 s each on 32 vCPUs (AMD EPYC 9755, Intel Xeon).", "basin hopping on the learned potentials PET-MAD-XS and PET-MAD-S (1.6), 2 runs (130 atoms): 3,593 to 5,428 s each on 16 vCPUs (AMD EPYC, Intel Xeon).", "random changes to structures, with no calculation, 2 runs: 8 s each on 4 vCPUs (AMD EPYC, Intel Xeon).", "relaxations with a learned potential, and not DFT, 4 runs (130 atoms): 3 to 33 s each on one shared H100.", "r²SCAN+rVV10 relaxations of a coverage's candidates in our DFT code, with other functionals' single points (130 atoms): 6,394 s on 16 vCPUs (AMD EPYC).", "r²SCAN+rVV10 relaxations of the surfaces that products leave behind, in our DFT code, with other functionals' single points (126 atoms): 2,397 s on 16 vCPUs (Intel Xeon)."]}